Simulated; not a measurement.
{"formula": "CrAu6Al2", "space_group": "Fmmm", "property": "orbital make-up of the electronic states", "method": {"name": "r²SCAN, with Löwdin's projections of the states", "program": "our DFT code", "known_error": "In our tests on 61 crystals, our DFT code and VASP agreed within 0.05 eV on a centre and 1 point on a share nine times in ten, but another choice of orbitals often changes a share by 10 to 60% of itself, and typically moves a centre by 0.1 eV, or by 0.3 for an early metal's d and 0.7 for a metal's p."}, "notes": ["Our DFT code projects the states on free atoms' orbitals, made orthogonal by Löwdin's method, and our own script averages over energy, so counts and shares are approximate.", "A shell's centre is the mean energy of the middle 80% of its filled states, over all its element's atoms, and its marks are the means around their 10% and 90% points. Its count includes its share of the bonds, so a formally empty shell has one too.", "Energies are from the Fermi level, and states are counted down to −12 eV, or −17 for Cr 3d and Al 3p. A shell may have gaps between its marks, so its centre is a mean and needn't be a level. Weight in a distant band can pull a mark far out, and the centre too.", "Densities of states are of both spins, and are converged to about 5%, except beside narrow peaks and in dips. Those at the Fermi level are averaged over about 0.1 eV, so beside a steep edge they take in its tail.", "These states are calculated without spin–orbit coupling, which would split Au 5d.", "The remaining notes are on the crystal's structure and ground state.", "r²SCAN puts the magnetic metals Cr, Fe and Co too low in energy beside many of their compounds, so one that has been made can seem unstable, most of all where that element is among its competing phases.", "r²SCAN can give a metal moments that are too large, or that the real one lacks, and can choose the wrong order."], "caution": "Some of these results are doubtful; see the notes after them.", "values": {"filled_shells": {"Cr 3d": {"electrons_per_atom": 5.0, "centre_eV": -1.71, "lower_mark_eV": -5.2, "upper_mark_eV": -0.6}, "Au 5d": {"electrons_per_atom": 9.7, "centre_eV": -5.08, "lower_mark_eV": -6.8, "upper_mark_eV": -3.2}, "Al 3p": {"electrons_per_atom": 2.5, "centre_eV": -4.62, "lower_mark_eV": -8.1, "upper_mark_eV": -0.8}}, "states_at_the_fermi_level_per_eV_per_atom": 0.25, "mean_states_per_eV_per_atom_in_ranges_from_the_fermi_level": {"−1.5 to 0 eV": 0.47, "−0.3 to 0 eV": 0.28, "0 to 0.3 eV": 0.25, "0 to 1.5 eV": 0.25}, "shares_at_the_fermi_level_percent": {"Al 3p": 21, "Cr 3d": 21, "Au 5d": 15, "the rest": 43}, "states_at_the_fermi_level_per_eV_per_atom_of_its_element": {"Cr 3d": 0.48, "Au 5d": 0.057, "Al 3p": 0.24}}, "structure": {"cell": {"a": 4.661, "b": 9.044, "c": 14.086}, "sites": [["Cr", "4a", 0, 0, 0], ["Au", "8h", 0, 0.3387, 0], ["Au", "16m", 0, 0.1536, 0.1709], ["Al", "8i", 0, 0, 0.342]], "relaxed_in": "r²SCAN", "starting_structure": "a calculated one from the Alexandria database"}, "ground_state": {"method": "r²SCAN", "program": "our DFT code", "energy_above_hull_meV_per_atom": 2, "magnetic_order": "antiferromagnetic"}, "notes_on_the_results": {"notes": ["Within 1.5 eV of the Fermi level the density of states, per eV and atom and averaged over about 0.1 eV, is highest (0.68) at −1.45 eV. It stays above half of that from −2.28 to −0.28 eV, which reaches beyond those 1.5 eV. Within 1.5 eV of the Fermi level it is lowest (0.22) at +1.35 eV.", "The rest of the states lies in shells that aren't named, such as most elements' outer s, or in no orbital, as between the atoms. At the Fermi level it is so large that the named shells are a poor description. Most metals' empty p shells aren't projected on, so their neighbours' counts and shares take in part of that weight."]}, "run_times": {"this_property": ["Our DFT code, r²SCAN single point with density of states (18 atoms, 243 k-points, 1,280-point k-mesh for the density of states, spin-polarised): 70 s on 16 vCPUs (AMD EPYC)."]}}